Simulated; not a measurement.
{"formula": "SrSnN2", "space_group": "I-42d", "property": "second-order optical susceptibility", "method": {"name": "r²SCAN perturbation theory to third order, for the electrons at low frequency with the ions held", "program": "The DFT code, with our own scripts for the figures over directions", "known_error": "In our tests on 17 crystals with gaps over 1.5 eV in r²SCAN, a main entry was typically 15% from the one measured with infrared light and at worst 3 times it, in NaNO₂, and small entries were far rougher."}, "notes": ["The response has local fields but no excitons, and keeps r²SCAN's own gap, which is about 1.6 eV on its k-mesh, though a mesh can miss the band edges.", "d is half of χ⁽²⁾, in Voigt's notation with x, y and z along a, b and c. Symmetry, and Kleinman's at low frequency, gives the entries that aren't listed, and all change sign in the inverted crystal.", "A powder's d is Kurtz and Perry's root mean square over orientations, which ignores phase matching. The largest d is a size, without its sign.", "The values leave out spin–orbit coupling.", "The remaining notes are on the crystal's structure and ground state.", "The gap in r²SCAN is typically 20 to 30% too narrow, by our tests."], "caution": "The crystal's structure or ground state is in some doubt; see the notes after the results.", "values": {"powder_d_pm_per_V": 8.2, "largest_d_with_pump_and_harmonic_polarised_alike_pm_per_V": 11.2, "light_polarised_for_that_d": "at θ = 55° from z and φ = 45° from x", "d_pm_per_V": {"d14": 9.71}, "refractive_indices_for_light_polarised": {"across c": 2.438, "along c": 2.378}, "miller_ratio_pm_per_V": 0.072}, "structure": {"cell": {"a": 5.926, "c": 7.742}, "sites": [["Sr", "4a", 0, 0, 0], ["Sn", "4b", 0, 0, 0.5], ["N", "8d", 0.3167, 0.25, 0.125]], "relaxed_in": "r²SCAN", "starting_structure": "a calculated one from the Alexandria database"}, "ground_state": {"method": "r²SCAN", "program": "dft", "energy_above_hull_meV_per_atom": 0, "magnetic_order": "none"}, "notes_on_the_results": {"notes": ["Miller's ratio is the powder's d over the cube of the mean linear susceptibility. The run bounds its own numerical error at 0.01 pm/V in an entry of d.", "The remaining notes are on the crystal's structure and ground state.", "In a separate calculation of its elastic constants at 0 K, a strain lowered the structure's energy, so it came out mechanically unstable. These values are for it undistorted."]}, "run_times": {"this_property": ["r²SCAN DFPT Raman tensors and χ⁽²⁾ with their ground state (8 atoms, 4×4×4 k-mesh, 7×7×7 k-mesh for the density and further k-points of its own for the field's response): 49 s on 16 vCPUs (AMD EPYC)."]}}